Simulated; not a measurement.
{"material": "PdSe₂ on HfSe₂", "family": "stacked monolayers of transition-metal dichalcogenides", "design": {"first": "HfSe2", "second": "PdSe2"}, "what": "The band offsets of one monolayer on another. The barrier for an electron is the second sheet's conduction edge less the first's, and for a hole the first's valence edge less the second's. Where a sheet's two faces are of different elements, the one named last faces the other sheet. A polar sheet's free structure may be given either way up. No sheet's stability was tested. Structures are Cartesian, in Å.", "method": "Each free sheet is relaxed in r²SCAN+rVV10 within its structure type, after a rough relaxation in PBEsol. Its band edges against the vacuum are HSE06's, with r²SCAN's shift by spin–orbit coupling. A slightly strained common cell, relaxed in r²SCAN+rVV10, adds the dipole that joining makes. It stands for a twisted or incommensurate stack, on which the spacing and binding depend. The sheets' mixing of states and screening of each other are left out, as are excitons, and an alloy is one ordered cell. All is in VASP, without spin polarisation.", "check_against_measurements": {"summary": "Five measured barriers for electrons, all between dichalcogenides of Mo, W or Pt, were missed by 0.07 eV on average, and the difference between two that share a sheet by 0.13 eV, against 0.29 for predicting no change. Three are differences of excitons' energies that neglect their binding, so are probably too small (Baranowski 2017, Catanzaro 2023, Zhao 2024), one is converted from a valence offset (Li 2021, with Goryca 2019's gaps), and the only one from tunnelling spectra was missed by 0.26 eV (Zhang 2025). No polar sheet, no sheet of Zr, Hf or Pd, and no gap or binding energy was checked.", "properties": {"barrier for electrons": {"bar": "missed, with only five measured junctions and four independent changes, where it asks for six of each (their error in a change was 0.13 eV, against 0.29 for predicting none)", "least_change_taken_as_resolved": "0.3 eV"}}, "failed": {"barrier for holes": "an error in a change of 1.12 eV, against a bar of 0.35 and 1.07 for predicting no change, mostly through three doubtful measurements among nine"}}, "caution": "Some of these results are doubtful; see the notes after them.", "first": {"name": "HfSe2", "formula": "HfSe2", "structure_type": "octahedra, like CdI₂", "edges_against_the_facing_vacuum_eV": {"r2SCAN": {"valence": -5.887, "conduction": -4.928}, "HSE06": {"valence": -6.115, "conduction": -4.794}, "HSE06_with_spin_orbit_shift": {"valence": -5.924, "conduction": -4.792}}, "edges_in_this_cell's_zone": ["Γ", "M"], "gap_eV": 1.132, "least_direct_gap_eV": 2.052, "vacuum_rise_from_far_to_facing_side_eV": -0.0, "before_relaxing": {"symbols": ["Se", "Hf", "Se"], "cell": [[3.861, 0.0, 0.0], [-1.9305, 3.343724, 0.0], [0.0, 0.0, 17.046895]], "positions": [[-0.0, 2.229149, 7.0], [0.0, 0.0, 8.523448], [1.9305, 1.114575, 10.046895]]}, "relaxed": {"symbols": ["Se", "Hf", "Se"], "cell": [[3.752469, 0.0, 0.0], [-1.876235, 3.249734, 0.0], [0.0, 0.0, 17.114778]], "positions": [[-0.0, 2.166489, 7.0], [-0.0, 0.0, 8.557389], [1.876235, 1.083245, 10.114778]]}}, "second": {"name": "PdSe2", "formula": "PdSe2", "structure_type": "pentagons, like PdSe₂", "edges_against_the_facing_vacuum_eV": {"r2SCAN": {"valence": -5.602, "conduction": -3.962}, "HSE06": {"valence": -6.01, "conduction": -3.734}, "HSE06_with_spin_orbit_shift": {"valence": -6.001, "conduction": -3.749}}, "edges_in_this_cell's_zone": ["0.42 Å⁻¹ from Γ", "0.58 Å⁻¹ from Γ"], "gap_eV": 2.252, "least_direct_gap_eV": 2.351, "vacuum_rise_from_far_to_facing_side_eV": 0.0, "before_relaxing": {"symbols": ["Pd", "Pd", "Se", "Se", "Se", "Se"], "cell": [[5.7498, 0.0, 0.0], [0.0, 5.8793, 0.0], [0.0, 0.0, 15.3986]], "positions": [[0.0, 0.0, 7.6993], [2.8749, 2.93965, 7.6993], [2.242422, -0.67612, 7.0], [-2.242422, 0.67612, 8.3986], [0.632478, 2.26353, 7.0], [-0.632478, -2.26353, 8.3986]]}, "relaxed": {"symbols": ["Pd", "Pd", "Se", "Se", "Se", "Se"], "cell": [[5.646176, 0.0, 0.0], [0.0, 5.847984, 0.0], [0.0, 0.0, 15.520992]], "positions": [[0.0, 0.0, 7.760496], [2.823088, 2.923992, 7.760496], [2.21653, 5.15414, 7.0], [3.429645, 0.693845, 8.520992], [0.606557, 2.230148, 7.0], [5.039618, 3.617837, 8.520992]]}}, "alignment": "type I, with both carriers lowest in HfSe₂", "barriers_from_first_into_second_eV": {"electron": 1.011, "hole": 0.109}, "stack": {"principal_strains": [[-0.0003, -0.0074], [0.0075, 0.0003]], "spacing_A": 3.297, "rigid_binding_meV_per_A2": 14.17, "rise_of_second_sheet_by_the_dipole_eV": -0.032, "before_relaxing": {"symbols": ["Se", "Hf", "Se", "Se", "Hf", "Se", "Se", "Hf", "Se", "Se", "Hf", "Se", "Se", "Hf", "Se", "Se", "Hf", "Se", "Se", "Hf", "Se", "Se", "Hf", "Se", "Se", "Hf", "Se", "Se", "Hf", "Se", "Se", "Hf", "Se", "Se", "Hf", "Se", "Se", "Hf", "Se", "Se", "Hf", "Se", "Se", "Hf", "Se", "Se", "Hf", "Se", "Se", "Hf", "Se", "Se", "Hf", "Se", "Se", "Hf", "Se", "Se", "Hf", "Se", "Se", "Hf", "Se", "Se", "Hf", "Se", "Pd", "Pd", "Se", "Se", "Se", "Se", "Pd", "Pd", "Se", "Se", "Se", "Se", "Pd", "Pd", "Se", "Se", "Se", "Se", "Pd", "Pd", "Se", "Se", "Se", "Se", "Pd", "Pd", "Se", "Se", "Se", "Se", "Pd", "Pd", "Se", "Se", "Se", "Se", "Pd", "Pd", "Se", "Se", "Se", "Se", "Pd", "Pd", "Se", "Se", "Se", "Se"], "cell": [[12.993214, 0.0, 0.0], [3.2094, 20.489275, 0.0], [0.0, 0.0, 21.91177]], "positions": [[11.878616, 16.763953, 7.0], [12.957847, 18.626614, 8.557389], [10.792311, 18.626614, 10.114778], [11.88569, 13.03863, 7.0], [12.964921, 14.901291, 8.557389], [10.799384, 14.901291, 10.114778], [11.892763, 9.313307, 7.0], [12.971994, 11.175968, 8.557389], [10.806458, 11.175968, 10.114778], [11.899836, 5.587985, 7.0], [12.979068, 7.450646, 8.557389], [10.813531, 7.450646, 10.114778], [11.90691, 1.862662, 7.0], [12.986141, 3.725323, 8.557389], [10.820605, 3.725323, 10.114778], [8.633849, 14.901292, 7.0], [9.713081, 16.763952, 8.557389], [7.547544, 16.763953, 10.114778], [8.640923, 11.175969, 7.0], [9.720154, 13.03863, 8.557389], [7.554617, 13.03863, 10.114778], [8.647996, 7.450646, 7.0], [9.727227, 9.313307, 8.557389], [7.561691, 9.313307, 10.114778], [8.655069, 3.725323, 7.0], [9.734301, 5.587984, 8.557389], [7.568764, 5.587984, 10.114778], [8.662143, 0.0, 7.0], [9.741374, 1.862661, 8.557389], [7.575838, 1.862661, 10.114778], [5.382009, 16.763953, 7.0], [6.46124, 18.626614, 8.557389], [4.295704, 18.626614, 10.114778], [5.389082, 13.03863, 7.0], [6.468314, 14.901291, 8.557389], [4.302777, 14.901291, 10.114778], [5.396156, 9.313307, 7.0], [6.475387, 11.175968, 8.557389], [4.309851, 11.175968, 10.114778], [5.403229, 5.587985, 7.0], [6.48246, 7.450646, 8.557389], [4.316924, 7.450646, 10.114778], [5.410303, 1.862662, 7.0], [6.489534, 3.725323, 8.557389], [4.323997, 3.725323, 10.114778], [8.626776, 18.626614, 7.0], [6.496607, 0.0, 8.557389], [4.331071, 0.0, 10.114778], [15.130456, 14.901292, 7.0], [3.216473, 16.763952, 8.557389], [14.044151, 16.763953, 10.114778], [2.144315, 11.175969, 7.0], [3.223547, 13.03863, 8.557389], [14.051225, 13.03863, 10.114778], [2.151389, 7.450646, 7.0], [3.23062, 9.313307, 8.557389], [14.058298, 9.313307, 10.114778], [2.158462, 3.725323, 7.0], [3.237694, 5.587984, 8.557389], [1.072157, 5.587984, 10.114778], [2.165536, 0.0, 7.0], [3.244767, 1.862661, 8.557389], [1.07923, 1.862661, 10.114778], [15.123383, 18.626614, 7.0], [0.0, 0.0, 8.557389], [10.827678, 0.0, 10.114778], [5.965354, 15.536956, 14.151274], [9.825146, 14.256377, 14.151274], [11.573498, 15.783364, 14.91177], [8.076794, 12.72939, 13.390778], [8.239234, 15.963383, 14.91177], [11.411058, 12.549372, 13.390778], [11.238984, 18.098116, 14.151274], [15.098776, 16.817536, 14.151274], [3.853914, 18.344524, 14.91177], [13.350424, 15.29055, 13.390778], [13.512864, 18.524542, 14.91177], [3.691474, 15.110531, 13.390778], [3.137677, 7.853478, 14.151274], [6.997469, 6.572899, 14.151274], [8.745821, 8.099886, 14.91177], [5.249117, 5.045912, 13.390778], [5.411557, 8.279905, 14.91177], [8.583381, 4.865894, 13.390778], [8.411307, 10.414638, 14.151274], [12.271099, 9.134058, 14.151274], [14.019451, 10.661046, 14.91177], [10.522747, 7.607072, 13.390778], [10.685187, 10.841064, 14.91177], [13.857012, 7.427053, 13.390778], [13.684938, 12.975797, 14.151274], [4.551515, 11.695217, 14.151274], [6.299867, 13.222205, 14.91177], [2.803163, 10.168231, 13.390778], [2.965603, 13.402224, 14.91177], [6.137428, 9.988212, 13.390778], [0.31, 0.17, 14.151274], [7.379192, 19.378696, 14.151274], [5.918144, 0.416408, 14.91177], [5.63084, 17.851709, 13.390778], [2.58388, 0.596426, 14.91177], [8.965104, 17.671691, 13.390778], [5.58363, 2.731159, 14.151274], [9.443422, 1.45058, 14.151274], [11.191775, 2.977567, 14.91177], [10.904471, 20.412869, 13.390778], [7.857511, 3.157586, 14.91177], [14.238735, 20.23285, 13.390778], [10.857261, 5.292319, 14.151274], [1.723838, 4.011739, 14.151274], [3.472191, 5.538727, 14.91177], [12.968701, 2.484753, 13.390778], [13.131141, 5.718745, 14.91177], [3.309751, 2.304734, 13.390778]]}, "relaxed": {"symbols": ["Se", "Hf", "Se", "Se", "Hf", "Se", "Se", "Hf", "Se", "Se", "Hf", "Se", "Se", "Hf", "Se", "Se", "Hf", "Se", "Se", "Hf", "Se", "Se", "Hf", "Se", "Se", "Hf", "Se", "Se", "Hf", "Se", "Se", "Hf", "Se", "Se", "Hf", "Se", "Se", "Hf", "Se", "Se", "Hf", "Se", "Se", "Hf", "Se", "Se", "Hf", "Se", "Se", "Hf", "Se", "Se", "Hf", "Se", "Se", "Hf", "Se", "Se", "Hf", "Se", "Se", "Hf", "Se", "Se", "Hf", "Se", "Pd", "Pd", "Se", "Se", "Se", "Se", "Pd", "Pd", "Se", "Se", "Se", "Se", "Pd", "Pd", "Se", "Se", "Se", "Se", "Pd", "Pd", "Se", "Se", "Se", "Se", "Pd", "Pd", "Se", "Se", "Se", "Se", "Pd", "Pd", "Se", "Se", "Se", "Se", "Pd", "Pd", "Se", "Se", "Se", "Se", "Pd", "Pd", "Se", "Se", "Se", "Se"], "cell": [[12.993214, 0.0, 0.0], [3.2094, 20.489275, 0.0], [0.0, 0.0, 21.956888]], "positions": [[11.873831, 16.758604, 7.014082], [12.958274, 18.626579, 8.566344], [10.798552, 18.623384, 10.140061], [11.886372, 13.040407, 7.0143], [12.966349, 14.901615, 8.584275], [10.799233, 14.89941, 10.155492], [11.89776, 9.314705, 7.005133], [12.969334, 11.174468, 8.579864], [10.803907, 11.169386, 10.134811], [11.899156, 5.581653, 7.004922], [12.984775, 7.447049, 8.566014], [10.826079, 7.446785, 10.108108], [11.903526, 1.867946, 7.004589], [12.985061, 3.725558, 8.573469], [10.824075, 3.729964, 10.150081], [8.638163, 14.904132, 7.003963], [9.71079, 16.760794, 8.577752], [7.542976, 16.763703, 10.139794], [8.63906, 11.172461, 7.001159], [9.721392, 13.037172, 8.571324], [7.553746, 13.042542, 10.107226], [8.641272, 7.447237, 7.007556], [9.726934, 9.313077, 8.561207], [7.573484, 9.315227, 10.137473], [8.650887, 3.725409, 7.002951], [9.735813, 5.584476, 8.567197], [7.569253, 5.595361, 10.130931], [8.651956, 0.001374, 7.012764], [9.738806, 1.871434, 8.570926], [7.578603, 1.871785, 10.14694], [5.380255, 16.770751, 7.000291], [6.459572, 18.627075, 8.577304], [4.289958, 18.633163, 10.133766], [5.380733, 13.033578, 7.000617], [6.468032, 14.90412, 8.556528], [4.315693, 14.905456, 10.111659], [5.388874, 9.310599, 7.008186], [6.477347, 11.175417, 8.565434], [4.318746, 11.180879, 10.14211], [5.397319, 5.588866, 7.014081], [6.47911, 7.455941, 8.57574], [4.3188, 7.454406, 10.157508], [5.408831, 1.859616, 7.00961], [6.489635, 3.725833, 8.573807], [4.326825, 3.723379, 10.134697], [8.623254, 18.625867, 7.0168], [6.495581, 0.002522, 8.581055], [4.335226, -0.000957, 10.154584], [15.119078, 14.898451, 7.013836], [3.218252, 16.77018, 8.566631], [14.05359, 16.776424, 10.139904], [2.139968, 11.170507, 7.015405], [3.22323, 13.038257, 8.570709], [14.058168, 13.037862, 10.154935], [2.153594, 7.450274, 7.010172], [3.232418, 9.312126, 8.582062], [14.058453, 9.312306, 10.144779], [2.157508, 3.723284, 7.012358], [3.236063, 5.58851, 8.579561], [1.076733, 5.582848, 10.143325], [2.164813, -0.001496, 7.004594], [3.246359, 1.857682, 8.570288], [1.087666, 1.858982, 10.133836], [15.118778, 18.624654, 7.0], [5.1e-05, 0.001685, 8.562595], [10.831462, 0.01077, 10.108769], [5.970986, 15.530952, 14.168707], [9.825275, 14.264128, 14.173791], [11.563967, 15.792219, 14.928249], [8.088382, 12.71979, 13.465939], [8.239984, 15.962417, 14.923867], [11.412511, 12.563018, 13.434245], [11.247349, 18.09802, 14.173197], [15.095964, 16.821798, 14.170927], [3.848341, 18.350633, 14.919868], [13.353143, 15.282183, 13.431957], [13.511261, 18.509694, 14.956888], [3.681776, 15.109444, 13.453432], [3.140329, 7.85205, 14.155569], [7.000115, 6.576465, 14.169262], [8.725937, 8.108591, 14.951995], [5.262107, 5.046584, 13.423268], [5.408965, 8.271291, 14.928695], [8.587336, 4.860399, 13.434226], [8.411402, 10.408559, 14.171973], [12.272726, 9.138778, 14.164577], [14.012338, 10.665045, 14.925127], [10.516261, 7.606436, 13.457633], [10.686779, 10.833895, 14.923929], [13.853172, 7.433366, 13.415958], [13.688833, 12.972765, 14.171095], [4.550483, 11.700296, 14.168509], [6.283477, 13.228952, 14.940639], [2.808669, 10.166828, 13.423944], [2.960601, 13.389021, 14.948865], [6.129952, 9.988739, 13.426968], [0.315254, 0.16853, 14.165473], [7.384301, 19.383032, 14.160494], [5.907619, 0.427607, 14.9223], [5.647252, 17.837776, 13.429689], [2.58723, 0.591821, 14.921572], [8.974923, 17.67866, 13.423938], [5.585251, 2.731204, 14.158773], [9.443249, 1.452991, 14.170335], [11.180661, 2.985321, 14.933939], [10.912419, 20.406403, 13.429783], [7.855683, 3.14521, 14.933891], [14.237088, 20.223033, 13.458164], [10.862778, 5.28884, 14.167488], [1.722562, 4.01443, 14.151372], [3.461644, 5.545628, 14.914348], [12.961994, 2.481148, 13.422818], [13.135939, 5.713907, 14.921313], [3.30923, 2.304849, 13.410594]]}}, "notes_on_the_results": {"warnings": ["One barrier is too near zero for this method to settle the type of alignment."]}, "run_times": ["r²SCAN+rVV10 relaxation of a free sheet in VASP, on 9×9 k-points (3 atoms): 416 s on 16 vCPUs (AMD EPYC).", "r²SCAN and HSE06 bands of a free sheet in VASP, on 12×12 k-points (3 atoms): 106 s on 16 vCPUs (Intel Xeon).", "r²SCAN bands of a free sheet with spin–orbit coupling in VASP, on 24×24 k-points (3 atoms): 241 s on 16 vCPUs (AMD EPYC).", "r²SCAN+rVV10 relaxation of a free sheet in VASP, on 6×6 k-points (6 atoms): 1,271 s on 16 vCPUs (Intel Xeon).", "r²SCAN and HSE06 bands of a free sheet in VASP, on 8×8 k-points (6 atoms): 266 s on 16 vCPUs (AMD EPYC).", "r²SCAN bands of a free sheet with spin–orbit coupling in VASP, on 16×16 k-points (6 atoms): 505 s on 16 vCPUs (AMD EPYC).", "r²SCAN+rVV10 search for the stack's spacing in VASP, on 2×1 k-points (114 atoms): 1,814 s on 60 vCPUs (Intel Xeon).", "r²SCAN+rVV10 relaxation of the stack in VASP, on 2×1 k-points (114 atoms): 5,716 s on 60 vCPUs (Intel Xeon).", "r²SCAN+rVV10 energy and dipole of the stack in VASP, on 2×1 k-points (114 atoms): 1,272 s on 60 vCPUs (Intel Xeon).", "r²SCAN+rVV10 energy and dipole of the stack's lower sheet in VASP, on 2×1 k-points (66 atoms): 2,023 s on 60 vCPUs (Intel Xeon).", "r²SCAN+rVV10 energy and dipole of the stack's upper sheet in VASP, on 2×1 k-points (48 atoms): 790 s on 60 vCPUs (Intel Xeon)."]}